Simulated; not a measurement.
{"formula": "CsPb2Cl5", "space_group": "I4/mcm", "property": "surface energy and band edges", "of": {"face": "(1 0 2)", "termination": "Pb, with 2 Cl at 0.37 Å beneath it as cut"}, "method": {"name": "r²SCAN+rVV10 on a slab, with HSE06 for the band edges that are marked so", "program": "dft", "known_error": "In our tests on ten faces, ionisation energies were on average 0.4 eV off in HSE06 and 0.8 in r²SCAN, and up to 1.1 and 1.7 too low (MgO), and seven faces' affinities 0.3 and 0.4 eV off on average, and up to 0.9 and 1.2; the surface energy is untested."}, "notes": ["The cut breaks 9.1 Pb–Cl (2.78 to 3.17 Å) and 6.8 Cs–Cl (3.54 to 3.63 Å) bonds per nm², for the two new faces together.", "The slab is bare and stoichiometric. A learned potential (PET-OMat) chose its cut and starting positions, from which r²SCAN+rVV10 relaxed it, with its middle held. A reconstruction may have been missed.", "The remaining notes are on the crystal's structure and ground state.", "Without spin–orbit coupling, the gap in r²SCAN+rVV10 of a halide of Tl or Pb is typically about 10% too narrow.", "With spin–orbit coupling a gap in r²SCAN+rVV10 is usually too narrow, so it needn't be nearer the real one than the gap without."], "structure": {"cell": {"a": 8.083, "c": 14.506}, "sites": [["Cs", "4a", 0, 0, 0.25], ["Pb", "8h", 0.1651, 0.6651, 0], ["Cl", "4c", 0, 0, 0], ["Cl", "16l", 0.1537, 0.6537, 0.3725]], "relaxed_in": "r²SCAN+rVV10", "starting_structure": "a measured one from the Crystallography Open Database", "slab": {"atoms": 96, "thickness_A": 16.2, "surface_cell": {"a": 8.08, "b": 21.72, "gamma": 90.0}}}, "values": {"surface_energy_J_per_m2": 0.29, "ionisation_energy_eV": 6.61, "electron_affinity_eV": 2.4, "ionisation_energy_hse06_eV": 6.98, "electron_affinity_hse06_eV": 2.2, "gap_at_face_eV": 4.21, "tensile_surface_stress_averaged_over_directions_N_per_m": 0.0, "outer_atoms_move_out_from_slab_middle_A": {"Pb": -0.26}}, "ground_state": {"method": "r²SCAN+rVV10", "program": "dft", "energy_above_hull_meV_per_atom": 0, "magnetic_order": "none"}, "notes_on_the_results": {"notes": ["The values leave out spin–orbit coupling, which takes the crystal's gap from 4.21 to 3.46 eV, and can move both band edges."]}, "run_times": {"this_property": ["The learned potential PET-OMat, first guess at the structure, which DFT may not use (16 atoms): 11 s on 4 vCPUs (AMD EPYC).", "The learned potential PET-OMat, screening and relaxations of candidate slabs, 3 runs (at most 128 atoms): from 46 s (1 face) to 8.9 min (14 faces) on 16 vCPUs (AMD EPYC), summing to 11 min.", "r²SCAN+rVV10 relaxation in a fixed cell, 6 runs (cell with vacuum): from 17 s (48 atoms, 4 k-points, 2 steps) to 71 s (96 atoms, 4 k-points, 5 steps) on 16 vCPUs (AMD EPYC), summing to 4.4 min.", "r²SCAN+rVV10 single point, 9 runs: from 12 s (32 atoms, 9 k-points, cell with vacuum) to 59 s (96 atoms, 6 k-points, cell with vacuum) on 16 vCPUs (AMD EPYC), summing to 4.4 min.", "r²SCAN+rVV10 single point, 3 runs: from 13 s (16 atoms, 36 k-points) to 23 s (32 atoms, 4 k-points, cell with vacuum) on 4 vCPUs (AMD EPYC), summing to 58 s.", "r²SCAN+rVV10 single point with band energies, 3 runs (cell with vacuum): from 26 s (48 atoms, 9 k-points, bands at 11 k-points) to 2.5 min (96 atoms, 6 k-points, bands at 14 k-points) on 16 vCPUs, summing to 4.9 min.", "r²SCAN+rVV10 single point with band energies (16 atoms, 16 k-points, bands at 1 k-point): 13 s on 4 vCPUs (AMD EPYC).", "HSE06 single point with band energies (16 atoms, 16 k-points, bands at 3 k-points): 20 s on 16 vCPUs (AMD EPYC).", "HSE06 single point, 3 runs (cell with vacuum): from 33 s (32 atoms, 4 k-points) to 2.1 min (64 atoms, 2 k-points) on 16 vCPUs (AMD EPYC), summing to 4.6 min.", "Together these used 8.0 vCPU-hours.", "These runs were for 3 cuts of its faces together."]}}